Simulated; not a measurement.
{"formula": "Hf3ZrC2S2", "space_group": "P3m1", "property": "relaxed structure and formation energy", "method": {"name": "r²SCAN", "program": "dft", "known_error": "On compounds other than oxides and halides in our tests, it missed measured formation enthalpies by 0.06 eV per atom and volumes by 1.6% on average. Its competing phases and elements may have used any of our builds. Put on one zero, their energies agreed within 0.13 meV per atom in nine of ten, but about one magnetic run in fifty ended in another state."}, "notes": ["A learned potential took the relaxation's first steps, and DFT finished it. No distortion of lower symmetry was looked for, except any that an order of spins or orbitals brings, so the crystal may be unstable against one.", "The values with spin–orbit coupling rest on a further run, with no atom moved. All the others leave it out.", "The hull is built from a list of measured and predicted phases of these elements, in the same method. Most of those were relaxed by a learned potential and then loosely by DFT, which in a few left the potential's cell as it was.", "In our tests the cohesive energies of 22 transition metals missed by 0.4 eV per atom on average, and a compound carries its elements' errors in proportion.", "The states at the Fermi level are averaged over about 0.1 eV.", "A label such as Hf1 counts that element's sites, in the structure's order.", "Our list of phases has no other structure of this formula, so none was compared."], "values": {"formation_energy_eV_per_atom": -1.506, "energy_above_hull_meV_per_atom": 0, "cohesive_energy_eV_per_atom": 7.25, "band_gap_eV": 0.0, "states_at_fermi_level_per_eV_per_atom": 0.15, "unenhanced_sommerfeld_coefficient_mJ_per_K2_per_mol_of_atoms": 0.36, "density_g_per_cm3": 9.88, "volume_Å3_per_atom": 15.02, "magnetic_order": "none", "formation_energy_with_spin_orbit_eV_per_atom": -1.504, "band_gap_with_spin_orbit_eV": 0.0, "states_at_fermi_level_with_spin_orbit_per_eV_per_atom": 0.15, "dimensions_of_bonding": 3, "is_polar": true, "nearest_neighbours_Å": {"Hf–C": 2.27, "Zr–C": 2.33, "Hf–S": 2.65}, "neighbours": {"Hf1": "3 C at 2.27 Å, 3 S at 2.67 Å, 3 Zr at 3.12 Å and 7 Hf (6 at 3.39 and 1 at 3.62 Å) [HfC₃S₃ octahedron, angles 79 to 96°]", "Hf2": "3 C at 2.29 Å, 3 S at 2.66 Å and 10 Hf (3 at 3.09, 6 at 3.39 and 1 at 3.62 Å) [HfC₃S₃ octahedron, angles 79 to 95°]", "Hf3": "3 C at 2.30 Å, 3 S at 2.65 Å, 9 Hf (3 at 3.09 and 6 at 3.39 Å) and 1 Zr at 3.64 Å [HfC₃S₃ octahedron, angles 80 to 95°]", "Zr": "3 C at 2.33 Å, 3 S at 2.69 Å, 4 Hf (3 at 3.12 and 1 at 3.64 Å) and 6 Zr at 3.39 Å [ZrC₃S₃ octahedron, angles 78 to 94°]", "C1": "6 Hf (3 at 2.29 and 3 at 2.30 Å)", "C2": "3 Hf at 2.27 Å and 3 Zr at 2.33 Å", "S1": "3 Hf at 2.65 Å and 3 Zr at 2.69 Å", "S2": "6 Hf (3 at 2.66 and 3 at 2.67 Å)"}, "lowest_mixture_of_other_formulas": [{"formula": "Hf2CS", "space_group": "P6_3/mmc", "share_of_atoms": 0.5, "formation_energy_eV_per_atom": -1.489, "structure_is_from": "the Materials Project"}, {"formula": "HfZrCS", "space_group": "P6_3mc", "share_of_atoms": 0.5, "formation_energy_eV_per_atom": -1.524, "structure_is_from": "OQMD"}], "energy_above_that_mixture_meV_per_atom": 0}, "structure": {"cell": {"a": 3.39, "c": 12.071}, "sites": [["Hf", "1a", 0, 0, 0], ["Hf", "1a", 0, 0, 0.2995], ["Hf", "1b", "1/3", "2/3", 0.498], ["Zr", "1b", "1/3", "2/3", 0.7992], ["C", "1c", "2/3", "1/3", 0.3984], ["C", "1c", "2/3", "1/3", 0.904], ["S", "1a", 0, 0, 0.6458], ["S", "1b", "1/3", "2/3", 0.1502]], "relaxed_in": "r²SCAN", "before_relaxation": {"source": "a calculated one from the Open Quantum Materials Database", "space_group": "P3m1", "cell": {"a": 3.39, "c": 12.117}, "sites": [["Hf", "1a", 0, 0, 0], ["Hf", "1a", 0, 0, 0.299], ["Hf", "1b", "1/3", "2/3", 0.4979], ["Zr", "1b", "1/3", "2/3", 0.7982], ["C", "1c", "2/3", "1/3", 0.3983], ["C", "1c", "2/3", "1/3", 0.9037], ["S", "1a", 0, 0, 0.6448], ["S", "1b", "1/3", "2/3", 0.1498]]}}, "notes_on_the_results": {"notes": ["Through its 3 C and 3 S, Hf1 shares a face with 1 Hf, edges with 6 Hf and 3 Zr, and corners with 6 Hf (Hf–S–Hf 137°) and 3 Zr. Through its 3 C and 3 S, Hf2 shares a face with 1 Hf, edges with 9 Hf, and corners with 9 Hf (Hf–C/S–Hf 137 to 180°). Through its 3 C and 3 S, Hf3 shares a face with 1 Zr, edges with 9 Hf, and corners with 3 Hf (Hf–C–Hf 180°) and 6 Zr. Through its 3 C and 3 S, Zr shares a face with 1 Hf, edges with 3 Hf and 6 Zr, and corners with 9 Hf.", "The formation energy is relative to hcp Hf, ω-Zr (lower in r²SCAN than its usual form), graphite and orthorhombic S₈.", "The relaxed crystal is itself among the listed phases, one from OQMD.", "No lower state came from starting with parallel spins.", "Its electrons could fill whole bands, but these overlap the next by at least 0.96 eV."]}, "run_times": {"relaxation_and_ground_state": ["The learned potential PET-MAD, first guess at the structure, which DFT may not use (8 atoms): 11 s on 4 vCPUs (AMD EPYC).", "r²SCAN single point, 5 runs (8 atoms): from 11 s (324 k-points, light settings) to 28 s (900 k-points) on 4 vCPUs (Intel Xeon), summing to 1.7 min.", "r²SCAN relaxation (8 atoms, 363 k-points, 5 steps): 31 s on 4 vCPUs (Intel Xeon).", "r²SCAN relaxation (8 atoms, 900 k-points, 4 steps): 21 s on 16 vCPUs (Intel Xeon).", "r²SCAN single point with band energies (8 atoms, 450 k-points, bands at 246 k-points): 24 s on 16 vCPUs (Intel Xeon).", "r²SCAN single point with density of states (8 atoms, 225 k-points, 1,800-point k-mesh for the density of states): 43 s on 4 vCPUs (Intel Xeon).", "r²SCAN+SOC single point with density of states (8 atoms, 225 k-points, 1,800-point k-mesh for the density of states): 37 s on 16 vCPUs (Intel Xeon).", "Together these used 34 vCPU-minutes."]}}